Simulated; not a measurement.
{"formula": "ZrMoMn", "space_group": "Imma", "property": "magnetic ground state among collinear orders", "method": {"name": "r²SCAN", "program": "dft", "known_error": "On metals of V to Ni other than oxides and halides in our tests, it told rightly whether a magnet has a net moment or is an antiferromagnet in 82 of 96, made strong magnets' net moments 14% too large on average, and gave moments to 13 of 22 that have no magnetic order. Its competing phases and elements may have used any of our builds. Put on one zero, their energies agreed within 0.13 meV per atom in nine of ten, but about one magnetic run in fifty ended in another state."}, "notes": ["The moments are spins alone, and a site's is that within a sphere whose radius is about 0.4 of its atom's shortest bond.", "Plain r²SCAN's moments in the antiferromagnetic metals that we tested were about right where the measured ones are large, but 1 to 2 μB too high where those are about 2 μB or less. Plain r²SCAN also gives moments, small or large, to many metals that have no magnetic order."], "caution": "Some of these results are doubtful; see the notes after them.", "values": {"magnetic_order": "antiferromagnetic", "kind_of_order_is_decided_in_this_method": true, "net_moment_μB_per_formula_unit": 0.0, "site_moments_μB": {"Zr": [0.2, -0.2], "Mn": [2.75, -2.75]}, "list_of_orders": [{"order": "the ground state's order (spins opposed in none of the Mn–Mn pairs at 2.68 Å, all at 4.52 Å and none at 5.11 Å)", "energy_meV_per_magnetic_atom": -70}, {"order": "parallel spins", "energy_meV_per_magnetic_atom": 0}, {"order": "spins opposed in half of the Mn–Mn pairs at 2.68 Å, half at 4.52 Å and none at 5.11 Å", "energy_meV_per_magnetic_atom": 13.5}, {"order": "spins opposed in all of the Mn–Mn pairs at 2.68 Å, none at 4.52 Å and none at 5.11 Å", "energy_meV_per_magnetic_atom": 18.5}]}, "structure": {"cell": {"a": 5.122, "b": 5.32, "c": 7.461}, "sites": [["Zr", "4e", 0, 0.25, 0.6257], ["Mo", "4c", 0.25, 0.25, 0.25], ["Mn", "4a", 0, 0, 0]], "relaxed_in": "r²SCAN", "starting_structure": "a calculated one, made by putting other elements into a structure from the Materials Project or the Crystallography Open Database and relaxing it with the learned potential PET-OMat"}, "ground_state": {"method": "r²SCAN", "program": "dft", "energy_above_hull_meV_per_atom": 41}, "notes_on_the_results": {"notes": ["By their coarse meshes of k-points, the list's energies can be several meV off.", "Spins are parallel out to 2.66 Å, and opposed in all of the Mn–Mn pairs at 4.52 Å and in none at 5.12 Å. The spins form alternating (001) layers, 3.7 Å apart.", "This is the lowest state found from 16 collinear starts. The list's distances and energies, per Mn, are from rougher runs with fewer k-points, on the structure relaxed from parallel spins. With the two compared states relaxed and with the full k-points, this state lies 74 meV per Mn below parallel spins. The list leaves out further states, from +43 up."]}}